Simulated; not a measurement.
{"formula": "Ca3Np2PuN6", "space_group": "C2/m", "property": "electric field gradients and quadrupole couplings", "method": {"name": "r²SCAN", "program": "dft", "known_error": "In our tests on 74 crystals, none a known magnet or with a U, 83 quadrupole couplings lay typically 10% from the measured ones, but small ones can be far off, and in four salts with nearly degenerate d orbitals Fe's Mössbauer splittings were mostly 1.6 to 3 times too large."}, "notes": ["The gradients are for atoms at rest. Vzz is the tensor's principal value of largest size. A coupling is the size of eQVzz/h, for the isotope's tabulated quadrupole moment Q (Stone, IAEA, INDC(NDS)-0833, 2021). A site's number counts its element's sites in the structure's order.", "Spin–orbit coupling is left out, which can move the gradients at and beside Np and Pu. In our tests it moved some heavy elements' by next to nothing, and Bi's in Bi₂Se₃ by over half.", "The gradients are those of the magnetic state, whose order, uneven filling of the orbitals or slight distortion can give a site a gradient or an asymmetry that the structure's symmetry forbids. Where it makes a site's atoms differ, the largest is given. An NQR line leaves out the hyperfine field of that order, which would split it.", "The remaining notes are on the crystal's structure and ground state.", "A partly filled 5f shell has several states in r²SCAN, and a calculation can end in one that is up to 0.1 eV per atom above the lowest, with another gap and another ranking of the magnetic orders. In our tests, r²SCAN's volumes for metals with moments on uranium, plutonium or americium ran from 6% too small to 15% too large.", "The ground state's moments on neptunium and plutonium are the spins alone, without the orbital moments that spin–orbit coupling brings. The real moments on neptunium and plutonium, and their order, may be quite different, and in many such metals they vanish.", "DFT can miss strong correlation in the 5f bands of neptunium and plutonium, so the real states at the Fermi level may be quite different.", "r²SCAN can give a metal moments that are too large, or that the real one lacks, and can choose the wrong order."], "caution": "Some of these results are doubtful; see the notes after them.", "values": {"sites": {"Ca1": {"Vzz_1e21_V_per_m2": -1.5, "asymmetry": 0.86, "isotope": "43Ca", "quadrupole_coupling_size_MHz": 1.48, "highest_NQR_line_MHz": 0.291}, "Ca2": {"Vzz_1e21_V_per_m2": -1.44, "asymmetry": 0.21, "isotope": "43Ca", "quadrupole_coupling_size_MHz": 1.42, "highest_NQR_line_MHz": 0.302}, "Np": {"Vzz_1e21_V_per_m2": null}, "Pu": {"Vzz_1e21_V_per_m2": null}, "N1": {"Vzz_1e21_V_per_m2": 0.67, "asymmetry": 0.13, "Vzz_axis": "at 63° to its shortest bond (to Np)", "isotope": "14N", "quadrupole_coupling_size_MHz": 0.329, "highest_NQR_line_MHz": 0.257}, "N2": {"Vzz_1e21_V_per_m2": 0.53, "asymmetry": 0.04, "Vzz_axis": "at 62° to its shortest bond (to Np)", "isotope": "14N", "quadrupole_coupling_size_MHz": 0.262, "highest_NQR_line_MHz": 0.199}, "N3": {"Vzz_1e21_V_per_m2": 0.43, "asymmetry": 0.46, "Vzz_axis": "at 69° to its shortest bond (to Np)", "isotope": "14N", "quadrupole_coupling_size_MHz": 0.211, "highest_NQR_line_MHz": 0.183}}}, "structure": {"cell": {"a": 15.216, "b": 3.498, "c": 7.006, "beta": 103.14}, "sites": [["Ca", "2a", 0, 0, 0], ["Ca", "4i", 0.3335, 0, 0.6665], ["Np", "4i", 0.3336, 0, 0.1668], ["Pu", "2c", 0, 0, 0.5], ["N", "4i", 0.1613, 0, 0.6034], ["N", "4i", 0.1743, 0, 0.0663], ["N", "4i", 0.4904, 0, 0.2605]], "relaxed_in": "r²SCAN", "starting_structure": "a calculated one from the Alexandria database"}, "ground_state": {"method": "r²SCAN", "program": "dft", "energy_above_hull_meV_per_atom": 0, "magnetic_order": "ferromagnetic"}, "notes_on_the_results": {"notes": ["In 10²¹ V/m², Vzz comes out as +35.2 (asymmetry 0.06) at Np and +33.3 (asymmetry 0.57) at Pu. That isn't given as a value, since the f shell may be partly filled, and this calculation can't be relied on for which of its orbitals are filled.", "By Löwdin's projections, N1's p orbital along the axis of Vzz holds 1.36 electrons, and the two across it 1.37 each on average; N2's p orbital along the axis of Vzz holds 1.37 electrons, and the two across it 1.36 each on average; N3's p orbital along the axis of Vzz holds 1.37 electrons, and the two across it 1.37 each on average. These counts move charge from anions to cations, so they compare only between sites with like neighbours, and to about 0.03 electron. In our tests an imbalance of under 0.2 electron followed the gradient poorly.", "At Ca1 and Ca2, a coarser mesh of k-points may change the gradient by up to a quarter, or by 0.04 × 10²¹ V/m² where it is small.", "Where the asymmetry is near 1, Vzz's sign and axis say little.", "The remaining notes are on the crystal's structure and ground state.", "Spin–orbit coupling takes the ground state's density of states at the Fermi level from 0.31 to 0.42 per eV per atom."]}, "run_times": {"this_property": ["r²SCAN single point with electric field gradients, 2 runs (12 atoms, spin-polarised): 1.7 min (600 k-points) and 5.5 min (972 k-points) on 16 vCPUs (Intel Xeon).", "r²SCAN single point (12 atoms, 640 k-points, spin-polarised): 65 s on 16 vCPUs (AMD EPYC).", "Together these used 2.2 vCPU-hours."]}}